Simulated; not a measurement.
{"material": "P6/mmm YSi₂(10-10) on C2/m CuAl(001)", "family": "joints between two conductors", "design": {"substrate": "CuAl", "film": "YSi2 P6/mmm", "fit": 1}, "method": "One abrupt interface between two stoichiometric slabs in vacuum, at 0 K, with the film strained to the substrate. Indices are on the axes of each space group's standard setting. Each crystal was relaxed beforehand in r²SCAN+rVV10 in VASP. The learned potential PET-MAD ranked its faces and endings, and with D3 chose the arrangement, and but for magnetic metals and some other magnets set the film's thinning and inner displacements and each slab's far face, which DFT holds as they are. r²SCAN+rVV10 in our DFT code (PAW, 480 eV, dipole correction) relaxed up to 6 Å on each side of the interface, and the same atoms of each slab alone, for up to three pairs of endings. The values are those of the pair with the highest work of separation less the cost of its two cuts, which is the potential's less what the bare slabs gain in DFT.", "check_against_measurements": {"summary": "The works were compared with published values for 30 pairs. The 6 pairs of solid elements, whose values rest on estimated surface energies, were 0.27 J/m² off (root mean square), but the 24 of a metal on a carbide, nitride or boride, mostly measured as liquid drops and then raised by 28% (the median by which the solid metals' calculated surface energies exceed their liquids' measured surface tensions), were 1.3 J/m² too high on average, and their differences hardly beat predicting none (1.15 against 1.26 J/m²). The work functions of 41 faces, nearly all of elements, were 0.31 eV off, and 0.11 eV too low on average. Works between other compounds, and the distance, are unchecked. About a fifth of the library was added after this comparison: most of its magnets, ordered alloys and semimetals, every crystal of over 24 atoms, and those with Pr, Nd or a noble gas.", "properties": {"work of separation": {"bar": "missed, with an error in a change of 1.18 J/m², against a bar of 0.45 and 1.44 for predicting no change", "least_change_taken_as_resolved": "1.45 J/m²"}, "contact potential": {"bar": "missed, with an error in a change of 0.41 eV, against a bar of 0.30 and 0.82 for predicting no change", "least_change_taken_as_resolved": "0.45 eV"}}}, "warnings": ["Nothing tests how far the two crystals would react in time, or whether this interface could be grown. Other faces, endings or oxygen contents can give very different values."], "substrate": {"formula": "CuAl", "space_group": "C2/m", "lattice_lengths_A": [11.932, 4.062, 6.834], "face": "(001)", "cells_in_the_ending": 1, "outer_planes_before_relaxing": "Cu₂, Al₂ at 1.4 Å, Al at 1.7 Å, Cu₂ at 3.0 Å", "on_the_relaxed_bare_face": "each element's outermost atom lies at a depth of 0.0 Å for Cu and 1.1 Å for Al", "bare_work_function_eV": 4.49}, "film": {"formula": "YSi2", "space_group": "P6/mmm", "lattice_lengths_A": [4.067, 4.067, 3.975], "face": "(10-10)", "cells_in_the_ending": 1, "outer_planes_before_relaxing": "Si, Y at 1.2 Å, Si at 2.3 Å", "on_the_relaxed_bare_face": "each element's outermost atom lies at a depth of 0.0 Å for Si and 1.1 Å for Y", "note": "The lattice lengths are the unstrained crystal's, and the bare levels the strained film's.", "bare_work_function_eV": 4.56}, "fit": "3 cells of YSi₂(10-10) on 2 of CuAl(001), with [1-210] along [010], in 48.5 Å² and 96 atoms; the film is strained by +0.1% and −0.1% in the plane and +0.2% along its normal", "values": {"work_of_separation_J_per_m2": 3.09, "shortest_distance_across_A": 2.34, "contact_potential_eV": 0.07}, "standard_errors": {}, "definitions": {"work_of_separation_J_per_m2": "The energy to part the interface into two relaxed slabs, with the film still strained.", "shortest_distance_across_A": "The shortest distance between an atom of the substrate and one of the film.", "contact_potential_eV": "The film's work function less the substrate's, on the bare faces that join."}, "search": ["the learned potential PET-MAD, with D3's dispersion, relaxed 30 placings of 3 pairs of endings, and has a work of separation of 3.24 J/m² for this one", "CuAl ends, before relaxing and in one cell of its face, in Cu₂, Al₂ at 1.4 Å, Al at 1.7 Å, Cu₂ at 3.0 Å", "YSi₂ ends, before relaxing and in one cell of its face, in Si, Y at 1.2 Å, Si at 2.3 Å"], "other_endings": ["in the same DFT with CuAl ending in Cu₂, CuAl₂ at 1.3 Å, Cu₂ at 2.7 Å, which ranks 0.20 J/m² behind: contact potential −0.22 eV and work of separation 3.01 J/m², with a bare work function of 4.78 eV for CuAl and Si–Cu nearest across (its joined cell's furthest atom, of Si, moved 0.21 Å)", "in the same DFT with CuAl ending in CuAl₂, Cu₂ at 1.3 Å, Al₂ at 2.7 Å, which ranks 0.73 J/m² behind: contact potential +0.54 eV and work of separation 2.36 J/m², with a bare work function of 4.02 eV for CuAl and Si–Al nearest across (its joined cell's furthest atom, of Al, moved 0.48 Å)"], "bonding": "shortest distance across 2.34 Å (Si–Cu, the film's atom first); contacts within 1.17 times their covalent radii and 0.7 Å of both atoms' shortest: Si–Cu 16.5 per nm² at 2.34–2.38 Å, Si–Al 4.1 per nm² at 2.61–2.69 Å, Y–Al 2.1 per nm² at 3.62 Å", "structure": {"cell_A": [[4.062, 0.0, 0.0], [0.0, 11.932, 0.0], [0.0, 0.0, 43.2]], "symbols": "Al Cu Al Cu Cu Al Al Al Cu Cu Al Cu Al Cu Cu Al Al Al Cu Cu Al Cu Al Cu Cu Al Al Al Cu Cu Al Cu Al Cu Cu Al Al Al Cu Cu Al Cu Al Cu Cu Al Al Al Cu Cu Al Cu Al Cu Cu Al Al Al Cu Cu Si Y Si Si Y Si Si Y Si Si Y Si Si Y Si Si Y Si Si Y Si Si Y Si Si Y Si Si Y Si Si Y Si Si Y Si", "substrate_atoms": 60, "positions_from_the_learned_potential_A": [[2.02, 1.69, 6.92], [4.06, 0.29, 6.93], [4.06, 4.88, 7.07], [4.06, 2.49, 8.07], [2.03, 4.04, 8.12], [4.06, 0.19, 9.42], [2.03, 2.21, 9.66], [4.06, 4.18, 9.91], [2.03, 0.32, 11.12], [4.06, 1.93, 11.16], [2.03, 5.57, 12.41], [0.0, 4.13, 12.44], [2.03, 2.68, 12.46], [2.03, 0.35, 13.72], [4.06, 1.99, 13.78], [0.0, 4.07, 15.03], [4.06, 0.11, 15.24], [2.03, 2.12, 15.46], [2.03, 4.2, 16.7], [4.06, 5.84, 16.77], [0.0, 3.5, 18.0], [2.03, 2.07, 18.05], [0.0, 0.64, 18.02], [2.03, 4.24, 19.34], [4.06, 5.86, 19.36], [2.03, 1.97, 20.65], [0.0, 3.96, 20.8], [0.0, 0.11, 20.87], [0.0, 2.03, 22.3], [2.04, 3.84, 22.31], [4.06, 7.65, 6.92], [2.02, 6.26, 6.93], [2.03, 10.85, 7.07], [2.03, 8.46, 8.07], [4.06, 10.0, 8.12], [2.03, 6.15, 9.42], [4.06, 8.17, 9.66], [2.03, 10.15, 9.91], [4.06, 6.29, 11.12], [2.03, 7.9, 11.16], [4.06, 11.54, 12.41], [2.03, 10.09, 12.44], [0.0, 8.65, 12.46], [0.0, 6.32, 13.72], [2.03, 7.95, 13.78], [2.03, 10.03, 15.03], [2.03, 6.08, 15.24], [0.0, 8.09, 15.46], [4.06, 10.17, 16.7], [2.03, 11.81, 16.77], [2.03, 9.45, 18.02], [0.0, 8.02, 18.04], [2.03, 6.58, 18.07], [0.0, 10.18, 19.33], [2.03, 11.83, 19.32], [0.0, 7.97, 20.59], [2.03, 10.03, 20.89], [2.03, 6.02, 21.03], [2.04, 8.06, 22.28], [0.0, 9.88, 22.3], [2.02, 11.92, 36.28], [4.05, 9.93, 35.19], [2.02, 11.93, 34.0], [4.05, 11.92, 32.8], [2.02, 9.93, 31.6], [4.05, 11.92, 30.48], [2.02, 11.92, 29.3], [4.06, 9.94, 28.17], [2.03, 11.92, 26.98], [0.0, 11.91, 25.79], [2.03, 9.97, 24.64], [0.01, 11.93, 23.47], [2.02, 3.96, 36.28], [4.05, 1.98, 35.19], [2.02, 3.97, 34.0], [4.05, 3.97, 32.8], [2.02, 1.98, 31.6], [4.05, 3.96, 30.48], [2.02, 3.97, 29.3], [4.06, 1.97, 28.17], [2.03, 3.97, 26.96], [0.0, 3.95, 25.81], [2.03, 1.94, 24.68], [0.0, 4.07, 23.48], [2.02, 7.94, 36.28], [4.05, 5.96, 35.19], [2.02, 7.95, 34.0], [4.05, 7.94, 32.8], [2.02, 5.96, 31.6], [4.05, 7.94, 30.48], [2.02, 7.95, 29.3], [4.06, 5.96, 28.15], [2.04, 7.96, 26.96], [0.0, 7.97, 25.79], [2.04, 5.96, 24.61], [0.01, 7.82, 23.45]], "relaxed_positions_A": [[2.02, 1.69, 6.92], [4.06, 0.29, 6.93], [4.06, 4.88, 7.07], [4.06, 2.49, 8.07], [2.03, 4.04, 8.12], [4.06, 0.19, 9.42], [2.03, 2.21, 9.66], [4.06, 4.18, 9.91], [2.03, 0.32, 11.12], [4.06, 1.93, 11.16], [2.03, 5.57, 12.41], [0.0, 4.13, 12.44], [2.03, 2.68, 12.46], [2.03, 0.35, 13.72], [4.06, 1.99, 13.78], [0.0, 4.07, 15.03], [4.06, 0.11, 15.24], [2.03, 2.12, 15.46], [2.03, 4.2, 16.7], [4.06, 5.84, 16.77], [0.0, 3.53, 18.02], [2.03, 2.07, 18.06], [0.0, 0.62, 18.05], [2.03, 4.23, 19.36], [4.06, 5.88, 19.41], [2.03, 1.99, 20.69], [0.0, 3.98, 20.85], [0.0, 0.1, 20.91], [0.0, 2.04, 22.35], [2.03, 3.85, 22.38], [4.06, 7.65, 6.92], [2.02, 6.26, 6.93], [2.03, 10.85, 7.07], [2.03, 8.46, 8.07], [4.06, 10.0, 8.12], [2.03, 6.15, 9.42], [4.06, 8.17, 9.66], [2.03, 10.15, 9.91], [4.06, 6.29, 11.12], [2.03, 7.9, 11.16], [4.06, 11.54, 12.41], [2.03, 10.09, 12.44], [0.0, 8.65, 12.46], [0.0, 6.32, 13.72], [2.03, 7.95, 13.78], [2.03, 10.03, 15.03], [2.03, 6.08, 15.24], [0.0, 8.09, 15.46], [4.06, 10.17, 16.7], [2.03, 11.81, 16.77], [2.03, 9.48, 18.05], [0.0, 8.02, 18.04], [2.03, 6.56, 18.1], [0.0, 10.17, 19.34], [2.03, 11.85, 19.37], [0.0, 7.98, 20.63], [2.03, 10.03, 20.92], [2.03, 6.03, 21.08], [2.03, 8.08, 22.35], [0.0, 9.9, 22.37], [2.01, 11.93, 36.27], [4.04, 9.94, 35.19], [2.01, 11.94, 34.0], [4.04, 11.93, 32.8], [2.01, 9.94, 31.59], [4.04, 11.93, 30.48], [2.01, 11.94, 29.3], [4.05, 9.94, 28.19], [2.03, 11.92, 27.01], [-0.0, 11.93, 25.84], [2.03, 9.97, 24.76], [0.0, 11.94, 23.52], [2.01, 3.98, 36.27], [4.04, 1.99, 35.19], [2.01, 3.98, 34.0], [4.04, 3.98, 32.8], [2.01, 1.99, 31.59], [4.04, 3.98, 30.48], [2.01, 3.98, 29.3], [4.05, 1.99, 28.19], [2.03, 3.97, 27.0], [-0.0, 3.96, 25.86], [2.03, 1.97, 24.78], [0.0, 4.1, 23.53], [2.01, 7.95, 36.27], [4.04, 5.97, 35.19], [2.01, 7.96, 34.0], [4.04, 7.96, 32.8], [2.01, 5.97, 31.59], [4.04, 7.95, 30.48], [2.01, 7.96, 29.3], [4.05, 5.97, 28.17], [2.03, 7.96, 26.99], [-0.0, 7.98, 25.84], [2.03, 5.97, 24.7], [0.0, 7.81, 23.51]], "largest_force_eV_per_A": 0.033}, "run_times": ["structure search with the learned potential PET-MAD and D3 (96 atoms): 149 s on 16 vCPUs (Intel Xeon).", "r²SCAN+rVV10 relaxation of a slab in our DFT code, 7 runs (36 to 96 atoms): 66 to 230 s each on 16 vCPUs (AMD EPYC, Intel Xeon).", "r²SCAN+rVV10 single point of a slab in our DFT code, 7 runs (36 to 96 atoms): 56 to 271 s each on 16 vCPUs (AMD EPYC, Intel Xeon)."]}